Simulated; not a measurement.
{"formula": "C8H24FeGe4N2S10", "space_group": "I-4", "property": "magnetic ground state among collinear orders", "method": {"name": "r²SCAN+rVV10", "program": "dft", "known_error": "On insulators without a U in our tests, it told rightly whether a magnet has a net moment or is an antiferromagnet in 124 of 135, missed measured ordered moments by 0.4 μB on average, and gave an order to 9 of 22 that really have none. Its competing phases and elements may have used one too. Put on one zero, their energies agreed within 0.13 meV per atom in nine of ten, but about one magnetic run in fifty ended in another state."}, "notes": ["The moments are spins alone, and a site's is that within a sphere whose radius is about 0.4 of its atom's shortest bond.", "A label such as S3 counts that element's sites, in the structure's order.", "Without a U, the gap in r²SCAN+rVV10 of a compound with moments on an open d shell can be several times too narrow."], "caution": "Some of these results are doubtful; see the notes after them.", "values": {"magnetic_order": "antiferromagnetic", "kind_of_order_is_decided_in_this_method": true, "net_moment_μB_per_formula_unit": 0.0, "site_moments_μB": {"Fe": [3.3, -3.3], "S3": [0.05, -0.05]}, "list_of_orders": [{"order": "the ground state's order (spins opposed in none of the Fe–Fe pairs at 9.37 Å and all at 9.70 Å)", "energy_meV_per_magnetic_atom": -1.2}, {"order": "spins opposed in half of the Fe–Fe pairs at 9.37 Å and half at 9.70 Å", "energy_meV_per_magnetic_atom": -0.4}, {"order": "spins opposed in all of the Fe–Fe pairs at 9.37 Å and half at 9.70 Å", "energy_meV_per_magnetic_atom": -0.2}, {"order": "parallel spins", "energy_meV_per_magnetic_atom": 0}]}, "structure": {"cell": {"a": 9.368, "c": 14.181}, "sites": [["N", "2a", 0, 0, 0], ["N", "2c", 0, 0.5, 0.25], ["H", "8g", -0.0265, 0.151, 0.1058], ["H", "8g", 0.0702, 0.8539, 0.8966], ["H", "8g", 0.0628, 0.6414, 0.1445], ["H", "8g", 0.1014, 0.6244, 0.3536], ["H", "8g", 0.0501, 0.283, 0.2343], ["H", "8g", 0.2003, 0.9001, 0.9838], ["Fe", "2b", 0, 0, 0.5], ["Ge", "8g", 0.0684, 0.6797, 0.6603], ["C", "8g", 0.0306, 0.3748, 0.1889], ["C", "8g", 0.06, 0.1146, 0.0609], ["S", "4f", 0, 0.5, 0.5653], ["S", "8g", 0.1152, 0.2461, 0.7479], ["S", "8g", 0.146, 0.1592, 0.421]], "relaxed_in": "r²SCAN+rVV10", "starting_structure": "a calculated one from the Materials Project"}, "ground_state": {"method": "r²SCAN+rVV10", "program": "dft", "energy_above_hull_meV_per_atom": 60}, "notes_on_the_results": {"notes": ["By their coarse meshes of k-points, the list's energies can be several meV off.", "Spins are parallel out to 9.37 Å, and opposed in all of the Fe–Fe pairs at 9.70 Å and in none at 13.25 Å. The spins form alternating (001) layers, 7.1 Å apart. With its spins parallel, the net moment is 4.00 μB per formula unit, which counts the spin outside the spheres too. The spins lie 9.4 Å or more apart and hardly couple, so they would be paramagnetic at all but the lowest temperatures.", "This is the lowest state found from five collinear starts. The list's distances and energies, per Fe, are from rougher runs with fewer k-points, on the structure relaxed from parallel spins. With the full k-points, and relaxed only where that promised a gain, this state lies 1.2 meV per Fe below parallel spins. Relaxing this order promised next to no gain, so its structure is the one to which the parallel start relaxed. The list leaves out the state without moments, which lies at +2675.", "Other spin states of Fe were relaxed from the one that is given, of a net 4 μB per Fe, with any net moment held. They kept its symmetry, so another distortion could lower them. The state of 2 μB lies 957 meV per Fe higher, and has no gap, so it may well need such a distortion. Removing the spin costs 2.7 eV with no atom moved, so that wasn't relaxed."]}}